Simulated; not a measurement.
{"formula": "BaSi2O5", "space_group": "Pnma", "property": "point defect", "of": {"defect": "interstitial O"}, "method": {"name": "r²SCAN supercell at one k-point, searched from several starting structures in PBEsol, relaxed in VASP, given its energies by single points in our DFT code, corrected for its size, and set against HSE06's band edges", "program": "VASP 6.6.1 for the supercells' structures, with our DFT code for their energies, our DFT code for the band edges and the permittivity, and pydefect 0.10.1 for the correction", "known_error": "This sort of defect wasn't checked systematically, but donors' levels deeper than 0.1 eV were 0.4 eV from measured ones on average, and anion vacancies' 0.6 eV; formation energies were 0.5 eV off for Schottky and Frenkel pairs, nearly all in halides, and a like calculation of neutral oxygen vacancies was 0.8 eV off. All those tests but the oxygen vacancies' had VASP's energies for the supercells, and not our DFT code's. The cells weren't relaxed again in our DFT code, which would usually change the energies only slightly. A capture's relaxation and emission peak are more sensitive to that."}, "notes": ["Charges from +2 to −2 were calculated, in a supercell of 128 atoms whose images lie 12.0 Å apart. There, at one mean-value k-point, away from Γ, VASP relaxed 17 defect structures with PBEsol, and then, with r²SCAN, the best at each charge that the defect held. A relaxation stops, often at its first step in the second functional, once it is predicted to gain under 4 meV more in the first or 8 meV in the second, and that gain is counted. One that runs out of steps may have up to 50 meV left. The size correction (after Kumagai and Oba) uses a static permittivity of 6.4 to 8.4 by axis.", "The remaining notes are on the crystal's structure and ground state.", "The gap in r²SCAN is typically 20 to 30% too narrow, by our tests."], "caution": "Some of these results are doubtful; see the notes after them.", "structure": {"cell": {"a": 13.56, "b": 7.699, "c": 4.632}, "sites": [["Ba", "4c", 0.0437, 0.25, 0.2155], ["Si", "8d", 0.1834, 0.5481, 0.6378], ["O", "4c", 0.3383, 0.25, 0.0446], ["O", "8d", 0.0865, 0.0374, 0.7618], ["O", "8d", 0.219, 0.0541, 0.3458]], "relaxed_in": "r²SCAN", "starting_structure": "a measured one from the Crystallography Open Database"}, "values": {"host_band_gap_eV": 6.6, "stable_charges": [2, 1, 0, -1, -2], "transition_levels": [{"charges": "+2/+1", "above_valence_band_eV": 0.28, "below_conduction_band_eV": 6.32}, {"charges": "+1/0", "above_valence_band_eV": 1.33, "below_conduction_band_eV": 5.27}, {"charges": "0/-1", "above_valence_band_eV": 3.12, "below_conduction_band_eV": 3.49}, {"charges": "-1/-2", "above_valence_band_eV": 3.35, "below_conduction_band_eV": 3.26}], "formation_energy_with_fermi_level_at_valence_band_top_eV": {"+2": 0.84, "+1": 1.12, "0": 2.45, "-1": 5.57, "-2": 8.91}, "formation_energy_with_fermi_level_in_mid_gap_eV": 2.27, "growth_for_these_energies": {"favours_the_defect": "most", "chemical_potentials_from_elements_at_0_K_eV": {"O": -1.1}, "in_equilibrium_with": ["O₂ gas at 1000 K and 1 bar"]}, "opposite_growth": {"chemical_potentials_from_elements_at_0_K_eV": {"O": -4.59}, "in_equilibrium_with": ["elemental Si", "solid Ba₂Si₃O₈ from the Materials Project"], "adds_to_formation_energy_eV": 3.49}, "unpaired_electrons": {"+2": 0, "+1": 1, "0": 0, "-1": 1, "-2": 0}, "capture_of_a_carrier": {"charge_before": -2, "captures": "hole", "zero_phonon_line_eV": 3.35, "relaxation_energy_eV": 1.64, "mean_phonon_energy_meV": null, "huang_rhys_factor": null, "classical_barrier_to_nonradiative_capture_eV": null, "emission_peak_if_radiative_eV": 1.71, "emission_width_at_300_K_eV": 0.76}}, "ground_state": {"method": "r²SCAN", "program": "our DFT code", "energy_above_hull_meV_per_atom": 0, "magnetic_order": "none"}, "notes_on_the_results": {"notes": ["Aligned by the mean electrostatic potential, HSE06's valence-band top lies 0.82 eV below r²SCAN's, and its conduction-band bottom 0.31 eV above r²SCAN's, whose gap is 5.47 eV with the supercell's settings. Unless it is said below, a deep level stays put while those edges move, so its depth changes by that edge's shift.", "The formation energies and levels are from single points in our DFT code with r²SCAN, at the same k-point, on the structures that VASP relaxed: the perfect cell's and the defect's at charges of +2, +1, 0, −1 and −2. The elements' energies are our DFT code's too, as the chemical potentials are. The structures, the spins, the orbitals that decide which states count and the relaxation that follows a capture are VASP's. So are r²SCAN's own gap and band edges above, and the energy by which the perfect crystal traps a carrier, which therefore compares only roughly with the energies here.", "At a charge of −2, it has 2 Si at 1.76 Å and 1 Ba at 2.57 Å, and one O atom has moved 0.7 Å away from it. At a charge of −1, with one unpaired electron and 94% of the atoms' spin on two O, it has 1 Si at 1.74 Å and 1 O at 2.10 Å. At a charge of 0, it has 1 O at 1.54 Å and 1 Si at 1.84 Å, and one O atom has moved 0.8 Å away from it. At a charge of +1, with one unpaired electron and 59% of the atoms' spin on one O, it has 1 O at 1.37 Å. At a charge of +2, it has 2 O at 1.46 Å.", "From its element at 0 K, whatever else that would form, it costs 1.10 eV less.", "At a charge of −2 the defect can capture a hole from the valence-band top, which frees 3.35 eV. The atoms then move, and give 1.64 eV to phonons, so the emission peaks at 1.71 eV. Of that relaxation, 0.38 eV is the correction for the cell's size, mostly for the ions' polarisation beyond it. The motion and its forces are only those within the cell. By the forces that set off that motion, the phonons' mean energy is 43 meV, and so the Huang–Rhys factor is 38. That makes the band 0.63 eV wide at half its height in the cold, and 0.76 eV at 300 K. The two states' parabolas cross 0.44 eV up, which is the classical barrier to capture without light. Any error in HSE06's gap passes into these energies. The atoms' path between the two charges isn't known, so the phonons' energy, the Huang–Rhys factor and the barrier can't be trusted. The hole is taken from its band's edge, though by this method it first traps itself in this crystal, by 1.07 eV, which would lower the zero-phonon line by as much. In our tests in GaN, this method's emission peaks were 0.15 to 0.9 eV too low.", "That near the valence-band top, and at so high a charge, (+2/+1) may not lie in the gap at all, given the error of the correction for the cell's size.", "O₂ is taken as no richer than at 1000 K and 1 bar, and all else is at 0 K. With the Fermi level less than 2.15 eV below the conduction-band bottom its energy is below zero, so it would form until it had pushed the Fermi level back.", "The level (+2/+1) lies inside r²SCAN's own valence band, and would leave the gap if it moved with that edge to HSE06's. By this method, the last hole at a charge of +2 is bound hardly more deeply, if at all, than one that traps itself in the perfect crystal, which gains 1.07 eV with its self-interaction avoided. So it may belong or pass to the host, and that charge may not be stable. The charge −1 is stable by only 0.12 eV, which is within this method's error, so it may not be stable at all. Each charge's spin was chosen in PBEsol, at a k-point that splits degenerate levels, so a higher one may be the true one. Only its likeliest places were calculated, so a lower one may have been missed. Only the nearest neighbours are listed, so longer bonds may be left out. HSE06 often makes so wide a gap too narrow, by a few tenths of an eV or, in the widest, by over 2 eV, so levels may lie further from one edge or both than is given, and one just inside the true gap may be missed. The edges' error also passes into the formation energies of charged states, and of those with a shallow or localised carrier."]}, "run_times": {"this_property": ["Our DFT code, r²SCAN single point, 7 runs: from 16 s (32 atoms, 24 k-points) to 2.5 min (129 atoms, 1 k-point, charged cell) on 4 vCPUs, summing to 12 min.", "Our DFT code, HSE06 single point with band energies (32 atoms, 18 k-points, bands at 1 k-point): 2.4 min on 16 vCPUs (AMD EPYC).", "Our DFT code, r²SCAN single point with band energies (32 atoms, 48 k-points, bands at 4 k-points): 11 s on 16 vCPUs (AMD EPYC).", "Our DFT code, r²SCAN DFPT Γ-point phonons, permittivity and Born charges with their ground state (32 atoms, 24 k-points, further k-points of its own for the field's response): 73 s on 16 vCPUs (AMD EPYC).", "pydefect, finite-size charge corrections, 18 runs: 2 to 5 s each on 4 vCPUs, summing to 59 s.", "Its runs, timed or not, include those on the perfect crystal, and any on an element, but not those behind its hull of competing phases."]}}